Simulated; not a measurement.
{"formula": "Pr6CoBr10", "space_group": "P-1", "property": "magnetic ground state among collinear orders", "method": {"name": "r²SCAN+rVV10", "program": "our DFT code", "known_error": "On insulators without a U in our tests, it told rightly whether a magnet has a net moment or is an antiferromagnet in 124 of 135, missed measured ordered moments by 0.4 μB on average, and gave an order to 9 of 22 that really have none. Its competing phases and elements may have used one too. Put on one zero, their energies agreed within 0.13 meV per atom in nine of ten, but about one magnetic run in fifty ended in another state."}, "notes": ["The moments are spins alone, and a site's is that within a sphere whose radius is about 0.4 of its atom's shortest bond.", "A label such as Pr1 counts that element's sites, in the structure's order.", "Pr is calculated as trivalent, with its 4f electrons held in the core, so their moment and levels are left out. Its PAW file is pslibrary's, regenerated with an added f projector that was set by agreement with VASP.", "Without a U, the gap in r²SCAN+rVV10 of a compound with moments on an open d shell can be several times too narrow."], "caution": "Some of these results are doubtful; see the notes after them.", "structure": {"cell": {"a": 7.563, "b": 9.418, "c": 9.277, "alpha": 109.71, "beta": 107.2, "gamma": 97.54}, "sites": [["Pr", "2i", 0.0221, 0.9064, 0.704], ["Pr", "2i", 0.1259, 0.7475, 0.044], ["Pr", "2i", 0.3773, 0.1899, 0.1502], ["Co", "1a", 0, 0, 0], ["Br", "2i", 0.092, 0.8232, 0.3716], ["Br", "2i", 0.1868, 0.6346, 0.7243], ["Br", "2i", 0.2695, 0.4601, 0.0822], ["Br", "2i", 0.377, 0.2802, 0.481], ["Br", "2i", 0.4466, 0.084, 0.8196]], "relaxed_in": "r²SCAN+rVV10", "starting_structure": "a calculated one from the Materials Project"}, "values": {"magnetic_order_without_4f_moments": "antiferromagnetic", "kind_of_order_is_decided_in_this_method": true, "net_moment_without_4f_moments_μB_per_formula_unit": 0.0, "site_moments_without_4f_moments_μB": {"Pr1": [0.09, -0.09], "Pr2": [0.07, -0.07], "Pr3": [0.07, -0.07], "Co": [0.67, -0.67]}, "list_of_orders": [{"order": "the ground state's order (spins opposed in all of the Co–Co pairs at 7.56 Å, all at 9.28 Å and all at 9.42 Å)", "energy_meV_per_magnetic_atom": -1.6}, {"order": "spins opposed in all of the Co–Co pairs at 7.56 Å, all at 9.28 Å and none at 9.42 Å", "energy_meV_per_magnetic_atom": -1.3}, {"order": "spins opposed in all of the Co–Co pairs at 7.56 Å, none at 9.28 Å and none at 9.42 Å", "energy_meV_per_magnetic_atom": -0.9}, {"order": "spins opposed in all of the Co–Co pairs at 7.56 Å, none at 9.28 Å and all at 9.42 Å", "energy_meV_per_magnetic_atom": -0.7}, {"order": "parallel spins on Co", "energy_meV_per_magnetic_atom": 0}]}, "ground_state": {"method": "r²SCAN+rVV10", "program": "our DFT code", "energy_above_hull_meV_per_atom": 0}, "notes_on_the_results": {"notes": ["By their coarse meshes of k-points, the list's energies can be several meV off.", "Spins are opposed in all of the Co–Co pairs at 7.56 Å and in all at 9.28 Å. The spins form alternating (1 1 −1) layers, 5.5 Å apart. The spins lie 7.6 Å or more apart and hardly couple, so they would be paramagnetic at all but the lowest temperatures.", "This is the lowest state found from 13 collinear starts. The list's distances and energies, per Co, are from rougher runs with fewer k-points, on the structure relaxed from parallel spins. With the full k-points, and relaxed only where that promised a gain, this state lies 1.8 meV per Co below the state whose large Co spins are parallel. Relaxing this order promised next to no gain, so its structure is the one to which the parallel start relaxed. The list leaves out further states, from −0.6 up."]}}